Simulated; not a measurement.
{"formula": "Cu3Zn3Te2O12", "space_group": "I2_13", "property": "effective masses", "method": {"name": "r²SCAN without spin–orbit coupling or phonons, as the bare bands' conductivity masses, averaged over each edge's carriers at 300 K", "program": "The DFT code and BoltzTraP2 26.3.1"}, "notes": ["The distance to the next band is the least at one k-point, among the states within 0.1 eV of the edge.", "The masses are averaged over magnetic domains.", "Spin–orbit coupling on its heavy atoms can change the masses markedly.", "The moments are held in their order, which a real crystal may have lost at 300 K. Another order, even of nearly the same energy, can halve or double a heavy mass.", "Coordinates of k are in the reciprocal axes of the conventional cell.", "The remaining notes are on the crystal's structure and ground state.", "r²SCAN can choose the wrong magnetic order, or give one to a crystal that really has none."], "caution": "Some of these results are doubtful; see the notes after them.", "values": {"electron_mass_mₑ": 5.9, "electron_density_of_states_mass_mₑ": 6.0, "effective_density_of_conduction_states_at_300_K_per_cm3": 3.7e+20, "conduction_bottom_at": "near k = (0.57, 0.43, 0.4)", "distance_to_the_next_conduction_band_of_its_spin_eV": 0.03, "hole_mass_mₑ": 16, "hole_density_of_states_mass_mₑ": 9.4, "effective_density_of_valence_states_at_300_K_per_cm3": 7.2e+20, "valence_top_at": "near k = (0.57, 0.43, 0.4)", "distance_to_the_next_valence_band_of_its_spin_eV": 0.0}, "structure": {"cell": {"a": 9.592}, "sites": [["Cu", "12b", 0.4686, 0, 0.25], ["Zn", "12b", 0.9653, 0, 0.25], ["Te", "8a", 0.2536, 0.2536, 0.2536], ["O", "24c", 0.1045, 0.3733, 0.8249], ["O", "24c", 0.1091, 0.1319, 0.3291]], "relaxed_in": "r²SCAN", "starting_structure": "a calculated one from the Materials Project"}, "ground_state": {"method": "r²SCAN", "program": "dft", "energy_above_hull_meV_per_atom": 26, "magnetic_order": "antiferromagnetic", "kind_of_order_is_decided_in_this_method": false}, "notes_on_the_results": {"notes": ["HSE06 puts the conduction bottom at Γ, so the electrons' masses may differ from these.", "HSE06 puts the valence top near k = (0.51, 0.47, 0.47), so the holes' masses may differ from these.", "The gap of these bands, 1.27 eV, is well under HSE06's, 2.91, but HSE06 can overstate the gaps of such compounds, so either may be the nearer.", "The remaining notes are on the crystal's structure and ground state.", "The magnetic order is undecided, since the lowest states are too close to rank with confidence.", "The gap depends on the order: in r²SCAN and on the same k-points, another state, with a net moment of 3.0 μB per formula unit, has a gap that is 0.15 eV narrower.", "Without a U, the gap in r²SCAN of a compound with moments on an open d shell can be several times too narrow."], "on_the_method": {"known_error": "We have no test on magnets or on bands as narrow as its electrons' and holes', whose masses depend strongly on the functional, and whose real carriers often hop as small polarons."}}, "run_times": {"this_property": ["r²SCAN single point with band energies, 9 runs (40 atoms, 5×5×5 k-mesh, spin-polarised): from 40 s (bands at 2 k-points) to 3.5 min (bands at 160 k-points) on 16 vCPUs (AMD EPYC), summing to 21 min.", "BoltzTraP2, band interpolation and Boltzmann transport (40 atoms, 23 bands, 332 irreducible k-points): 14 s on 4 vCPUs (AMD EPYC).", "Together these used 5.7 vCPU-hours."]}}